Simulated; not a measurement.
{"formula": "AuSiF6", "space_group": "P-1", "property": "electric field gradients and quadrupole couplings", "method": {"name": "r²SCAN", "program": "dft", "known_error": "These runs use the DFT code's usual PAW data, as the ground state did."}, "notes": ["The gradients are for atoms at rest. Vzz is the tensor's principal value of largest size. A coupling is the size of eQVzz/h, for the isotope's tabulated quadrupole moment Q (Stone, IAEA, INDC(NDS)-0833, 2021). A site's number counts its element's sites in the structure's order.", "Spin–orbit coupling is left out, which can move the gradients at and beside Au. In our tests it moved some heavy elements' by next to nothing, and Bi's in Bi₂Se₃ by over half.", "The gradients are those of the magnetic state, whose order, uneven filling of the orbitals or slight distortion can give a site a gradient or an asymmetry that the structure's symmetry forbids. Where it makes a site's atoms differ, the largest is given. An NQR line leaves out the hyperfine field of that order, which would split it.", "The remaining notes are on the crystal's structure and ground state.", "With spin–orbit coupling a gap in r²SCAN is usually too narrow, so it needn't be nearer the real one than the gap without.", "r²SCAN can choose the wrong magnetic order, or give one to a crystal that really has none."], "caution": "The crystal's structure or ground state is in some doubt; see the notes after the results.", "values": {"sites": {"Au": {"Vzz_1e21_V_per_m2": -25.4, "asymmetry": 0.23, "Vzz_axis": "at 85° to its shortest bond (to F)", "isotope": "197Au", "quadrupole_coupling_size_MHz": 336, "highest_NQR_line_MHz": 170}, "Si": {"Vzz_1e21_V_per_m2": -4.63, "asymmetry": 0.03}, "F1": {"Vzz_1e21_V_per_m2": 15.7, "asymmetry": 0.47}, "F2": {"Vzz_1e21_V_per_m2": 14.7, "asymmetry": 0.47}, "F3": {"Vzz_1e21_V_per_m2": 12.5, "asymmetry": 0.05}}}, "structure": {"cell": {"a": 4.813, "b": 5.432, "c": 5.123, "alpha": 66.88, "beta": 89.76, "gamma": 58.04}, "sites": [["Au", "1a", 0, 0, 0], ["Si", "1f", 0.5, 0, 0.5], ["F", "2i", 0.1296, 0.1753, 0.2501], ["F", "2i", 0.2623, 0.1602, 0.7162], ["F", "2i", 0.4837, 0.3345, 0.3256]], "relaxed_in": "r²SCAN", "starting_structure": "a guess, made by putting other elements into a known structure and scaling its cell"}, "ground_state": {"method": "r²SCAN", "program": "dft", "energy_above_hull_meV_per_atom": 54, "magnetic_order": "antiferromagnetic"}, "notes_on_the_results": {"notes": ["By Löwdin's projections in the DFT code, Au's d orbitals hold 9.22 electrons, and dxy + dx²−y² − (dxz + dyz)/2 − dz² is −0.63, with z along the axis of Vzz. These counts move charge from anions to cations, so they compare only between sites with like neighbours, and to about 0.03 electron. A positive imbalance makes Vzz more positive, but uneven p orbitals, which aren't counted, often outweigh it.", "The gradient at Au is less sure than the known error says. Those of linear gold(I) were 11 to 38% too small, and those of square-planar gold(III) up to 1.9 mm/s off, most of all where the measured one is near zero.", "The remaining notes are on the crystal's structure and ground state.", "The crystal's relaxation moved far from the starting structure.", "Without a U, the gap in r²SCAN of a compound with moments on an open d shell can be several times too narrow."]}, "run_times": {"this_property": ["r²SCAN single point with electric field gradients (16 atoms, 192 k-points, spin-polarised): 83 s on 4 vCPUs (Intel Xeon).", "r²SCAN single point (16 atoms, 192 k-points, spin-polarised): 22 s on 16 vCPUs (AMD EPYC).", "Together these used 11 vCPU-minutes."]}}